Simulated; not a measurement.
{"formula": "Cs3Sb2Br9", "space_group": "P-3m1", "property": "relaxed structure and ground state", "method": {"name": "SCAN", "program": "VASP 6.6.1", "in_general": "The crystal is relaxed with density functional theory in VASP, a plane-wave PAW code, using SCAN, a meta-GGA functional, with spin. DFT starts from a learned potential's guess (PET-MAD or PET-OMat) where that lies near the starting structure, and from the starting structure too where the guess goes far. A few collinear magnetic orders are tried wherever a moment survives, and the relaxation keeps the starting symmetry unless such an order lowers it. All this is at 0 K, for perfectly ordered crystals, without zero-point energy, spin–orbit coupling, a Hubbard U or long-range dispersion forces. VASP gives the energies, forces and stresses, and our own optimiser moves the atoms and the cell, with the stress corrected for the finite cutoff."}, "structure": {"cell": {"a": 7.914, "c": 9.761}, "sites": [["Cs", "1a", 0, 0, 0], ["Cs", "2d", "1/3", "2/3", 0.3325], ["Sb", "2d", "1/3", "2/3", 0.8113], ["Br", "3e", 0.5, 0, 0], ["Br", "6i", 0.1697, 0.8303, 0.6622]], "relaxed_in": "SCAN", "starting_structure": "a measured one from the Crystallography Open Database", "before_relaxation": {"space_group": "P-3m1", "cell": {"a": 7.93, "c": 9.716}, "sites": [["Cs", "1a", 0, 0, 0], ["Cs", "2d", "1/3", "2/3", 0.315], ["Sb", "2d", "1/3", "2/3", 0.82], ["Br", "3e", 0.5, 0, 0], ["Br", "6i", 0.163, 0.837, 0.655]]}}, "values": {"volume_Å3_per_atom": 37.82, "density_g_per_cm3": 4.27, "formation_energy_eV_per_atom": -1.316, "band_gap_eV": 2.03, "least_direct_gap_eV": 2.09, "magnetic_order": "none"}, "measured": ["Measured at an unlisted temperature: a = 7.930 Å and c = 9.716 Å (Izvestiya Akademii Nauk SSSR, Neorganicheskie Materialy 29, 410, 1993; COD 1537138). The relaxed volume is 0.1% larger. In the measured cell, the relaxed fractional coordinates put every atom within 0.17 Å of its measured place."], "notes_on_the_results": {"notes": ["Relaxed Cs₃Sb₂Br₉: space group P-3m1, 14 atoms in the primitive cell, 37.82 Å³ per atom, 4.27 g/cm³", "Neighbours: Cs1 has 12 Br (6 at 3.96 and 6 at 4.03 Å) [CsBr₁₂ cuboctahedron]. Cs2 has 12 Br (3 at 3.92, 6 at 3.96 and 3 at 3.97 Å) [CsBr₁₂ cuboctahedron]. Sb has 6 Br (3 at 2.67 and 3 at 2.93 Å) [SbBr₆ octahedron, angles 85 to 93°]. Br1 has 2 Sb at 2.93 Å (180° apart) and 4 Cs (2 at 3.96 and 2 at 3.97 Å). Br2 has 1 Sb at 2.67 Å and 4 Cs (1 at 3.92, 2 at 3.96 and 1 at 4.03 Å).", "DFT ends in this structure both from the starting structure and from a learned potential's guess.", "Formation energy: −1.316 eV per atom, from bcc Cs (space group Im-3m), rhombohedral Sb (space group R-3m) and solid Br₂ (space group Cmce).", "Magnetism: no moments survive from a start with parallel spins.", "Band gap (SCAN): 2.03 eV, indirect, from Γ to a point near k = (0, 0.22, 0.37). The least direct gap is 2.09 eV, at Γ. Here k is in the reciprocal axes of the conventional cell."]}, "run_times": {"this_calculation": ["VASP, SCAN single point, 2 runs (14 atoms, 18 k-points, spin-polarised, light settings): 7.6 to 8.8 min each on 4 vCPUs (AMD EPYC).", "The learned potential PET-OMat, finite-difference Hessian to precondition DFT's relaxation, 3 runs (14 atoms): 8 to 14 s each on 4 vCPUs (AMD EPYC), summing to 35 s.", "VASP, SCAN relaxation, 2 runs (14 atoms): 11 min (18 k-points, 4 steps) and 18 min (36 k-points, 5 steps) on 16 vCPUs (Intel Xeon).", "VASP, SCAN relaxation (14 atoms, 9 k-points, 5 steps): 13 min on 4 vCPUs (AMD EPYC).", "VASP, SCAN single point with band energies (14 atoms, 18 k-points, bands at 77 k-points): 26 min on 16 vCPUs (AMD EPYC).", "Together these used 17 vCPU-hours."]}}